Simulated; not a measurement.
{"formula": "Ag2Zn3Al", "space_group": "C2/c", "property": "Bader charges", "method": {"name": "r²SCAN, with Bader's analysis of the density", "program": "our DFT code", "known_error": "In our tests on over 100 crystals, our DFT code's and VASP's mean charges of an element differed by 0.01 e in the median, and by about 0.3 e at most, in perchlorates, where our DFT code's match a calculation with all the electrons."}, "notes": ["Sites are numbered by element in the order of the structure's list, and are given only where an element's atoms differ by 0.05 e or more.", "A Bader charge is not an oxidation state: in a salt it's usually smaller, and in an alloy it also counts how the atoms share the space.", "Our own script averages the atoms' charges, and gives any maximum of the density on a bond between two like atoms of a non-metal or metalloid to those atoms.", "Electrons between the atoms, as in an electride, count as an atom's unless the density has a maximum there."], "values": {"mean_charges_e": {"Ag": -0.47, "Zn": 0.04, "Al": 0.84}, "charges_of_unlike_sites_e": {"Zn1": -0.14, "Zn2": 0.12}, "mean_basin_volumes_Å3": {"Ag": 18.5, "Zn": 14.5, "Al": 12.2}}, "structure": {"cell": {"a": 13.393, "b": 5.528, "c": 4.999, "beta": 90}, "sites": [["Ag", "8f", 0.1639, 0.127, 0.4033], ["Zn", "4e", 0, 0.3849, 0.25], ["Zn", "8f", 0.1656, 0.3777, 0.9143], ["Al", "4e", 0, 0.87, 0.25]], "relaxed_in": "r²SCAN", "starting_structure": "a calculated one from the Alexandria database"}, "ground_state": {"method": "r²SCAN", "program": "our DFT code", "energy_above_hull_meV_per_atom": 47, "magnetic_order": "none"}, "run_times": {"this_property": ["Our DFT code, r²SCAN single point with Bader charges (12 atoms, 480 k-points): 23 s on 16 vCPUs (AMD EPYC)."]}}